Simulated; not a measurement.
{"material": "amorphous Ta₀.₉Pr₀.₁O₂.₄ on Si", "family": "amorphous insulators on silicon, germanium and other cubic channels", "design": {"channel": "Si", "host": "Ta", "guest": "Pr", "share": 0.1, "nitrogen": 0}, "what": "one cell of amorphous Ta₀.₉Pr₀.₁O₂.₄", "formula": "Pr3Ta27O72", "method": "Quenched from the melt with the learned potential PET-MAD, which also gave the vibrations, and relaxed with its cell in r²SCAN (our DFT code). The gap with vibrations is from one snapshot, so its difference from the gap at rest is noisy. A gap is at Γ. It passes over one filled level for every 20 anions, and up to as many empty ones that are spread over fewer than ten atoms. The optical permittivity is from r²SCAN in VASP.", "check_against_measurements": {"summary": "This method failed its check, against internal photoemission from one group on 12 channels and photoemission from seven groups on silicon. Between channels, a change in the insulator's conduction edge over the channel's valence edge was 0.68 eV off (root mean square), where 0.5 was allowed and predicting no change gives 0.70. A change of insulator was 0.69 eV off for electrons, against 0.64, and 0.87 for holes, against 0.92. Without silica, both were about twice as far off as predicting no change. Against internal photoemission, the conduction edges of insulators other than silica lay 0.5 eV too low on silicon, on average, and 0.5 eV too high on germanium. Barriers for holes were 0.7 eV too high on average, and Al₂O₃'s and HfO₂'s on silicon 0.9 to 2.3 eV too high. Nine of the alloy channels weren't compared, SiGe among them. The channel's gap, which the barrier for electrons subtracts, is unchecked, as are the density, the permittivity and the bonds.", "properties": {}}, "known_limit": "Where our DFT code holds a lanthanide's 4f shell in the core, it uses pslibrary's PAW files with an added f projector. That projector was set by agreement with VASP, so a repeat in VASP isn't wholly independent.", "caveats": ["The learned potential treated Pr as La. DFT has Pr with its 4f shell in the core, so the edges leave out any 4f levels.", "By our own rule, a cell is partly crystallised if its cations' strongest Bragg peak is over half a perfect crystal's. Glassy ones have 0.15 to 0.4 of it, and some lie between.", "The hybrid's gaps of these glasses can miss those of real films by about 2 eV either way. Silica's is 9.9 eV against a measured 8.9 (Afanas'ev and Stesmans, 2000)."], "quench_ps": 14.1, "partly_crystallised": false, "density_g_cm3": 6.757, "optical_permittivity_zz": 3.804, "gap_ev": {"r2scan": 3.947, "hse06": 5.004, "dielectric_dependent_pbe0": 5.889, "dielectric_dependent_pbe0_with_vibrations": 5.456}, "cations": {"Pr": {"anions_around": 6.333, "median_bond_angstrom": 2.51}, "Ta": {"anions_around": 5.519, "median_bond_angstrom": 1.962}}, "largest_force_left_ev_angstrom": 0.032, "structure_from_learned_potential": {"lattice_angstrom": [[11.662, 0.0, 0.0], [0.0, 11.662, 0.0], [0.0, 0.0, 11.662]], "sites_fractional": [["Pr", 0.008, 0.7555, 0.4739], ["O", 0.9284, 0.4396, 0.9695], ["Ta", 0.2788, 0.7043, 0.886], ["O", 0.0038, 0.1961, 0.8972], ["Ta", 0.0207, 0.2996, 0.0136], ["O", 0.7932, 0.2524, 0.5289], ["O", 0.3935, 0.5677, 0.9783], ["Ta", 0.1912, 0.0826, 0.5662], ["O", 0.7867, 0.77, 0.5436], ["O", 0.5021, 0.9222, 0.9002], ["O", 0.3748, 0.7727, 0.0028], ["Ta", 0.6847, 0.147, 0.598], ["O", 0.514, 0.1334, 0.3054], ["O", 0.1538, 0.2513, 0.0927], ["O", 0.4396, 0.2954, 0.6846], ["Ta", 0.6296, 0.9146, 0.8086], ["Ta", 0.3539, 0.9367, 0.9969], ["Ta", 0.9339, 0.2671, 0.609], ["Pr", 0.6805, 0.5294, 0.4217], ["Ta", 0.9142, 0.9494, 0.1608], ["O", 0.5952, 0.9171, 0.3858], ["O", 0.1928, 0.9812, 0.4463], ["O", 0.7521, 0.3977, 0.1033], ["O", 0.1477, 0.8038, 0.3073], ["O", 0.7969, 0.8421, 0.1214], ["O", 0.9999, 0.3512, 0.4874], ["O", 0.6161, 0.0233, 0.696], ["O", 0.6924, 0.2912, 0.2844], ["O", 0.5478, 0.1804, 0.53], ["Ta", 0.027, 0.4767, 0.3823], ["O", 0.0502, 0.5826, 0.2382], ["O", 0.2903, 0.6534, 0.2149], ["Ta", 0.7463, 0.8796, 0.4341], ["Ta", 0.4529, 0.1793, 0.0112], ["O", 0.5821, 0.8761, 0.1606], ["O", 0.8466, 0.1442, 0.7224], ["O", 0.728, 0.6292, 0.059], ["Ta", 0.4308, 0.5815, 0.6473], ["Ta", 0.7639, 0.227, 0.1447], ["O", 0.3357, 0.0932, 0.9366], ["Ta", 0.5277, 0.2952, 0.2657], ["O", 0.9542, 0.3774, 0.7163], ["O", 0.9937, 0.9695, 0.8161], ["Ta", 0.5515, 0.3311, 0.7997], ["O", 0.7088, 0.7222, 0.3225], ["O", 0.9261, 0.2708, 0.1421], ["O", 0.3979, 0.3275, 0.9198], ["O", 0.7867, 0.1836, 0.9771], ["O", 0.4562, 0.0346, 0.101], ["Ta", 0.1958, 0.9625, 0.2765], ["O", 0.1343, 0.3726, 0.3023], ["O", 0.5931, 0.2254, 0.1097], ["O", 0.9397, 0.0166, 0.0229], ["O", 0.9431, 0.6615, 0.6576], ["O", 0.7996, 0.0763, 0.1982], ["Ta", 0.286, 0.4382, 0.9514], ["O", 0.7569, 0.0176, 0.5156], ["O", 0.3655, 0.3074, 0.3519], ["O", 0.075, 0.8747, 0.6089], ["Ta", 0.7684, 0.4937, 0.9813], ["Ta", 0.1271, 0.7005, 0.1698], ["O", 0.8214, 0.5914, 0.8356], ["O", 0.7357, 0.5361, 0.6098], ["O", 0.1697, 0.6575, 0.0118], ["O", 0.876, 0.5274, 0.3824], ["O", 0.2293, 0.1307, 0.2785], ["O", 0.7584, 0.9644, 0.8828], ["O", 0.2497, 0.8806, 0.8756], ["Ta", 0.1175, 0.8951, 0.7593], ["O", 0.3913, 0.2573, 0.1452], ["Ta", 0.2428, 0.28, 0.231], ["Pr", 0.029, 0.5412, 0.8063], ["O", 0.5309, 0.664, 0.1683], ["Ta", 0.6773, 0.7455, 0.1681], ["O", 0.1286, 0.7332, 0.7987], ["Ta", 0.4228, 0.3088, 0.5206], ["O", 0.2937, 0.198, 0.5344], ["O", 0.3707, 0.7048, 0.7429], ["O", 0.6503, 0.4241, 0.8993], ["Ta", 0.7867, 0.6581, 0.6896], ["O", 0.0497, 0.1486, 0.5937], ["O", 0.6698, 0.7699, 0.7503], ["Ta", 0.8743, 0.0885, 0.8783], ["O", 0.2437, 0.9321, 0.118], ["O", 0.0447, 0.0079, 0.2449], ["O", 0.5122, 0.4951, 0.7482], ["O", 0.2283, 0.0131, 0.7038], ["O", 0.3655, 0.9274, 0.3049], ["O", 0.3619, 0.46, 0.5592], ["O", 0.5569, 0.1894, 0.8879], ["Ta", 0.4055, 0.572, 0.1444], ["O", 0.2493, 0.5413, 0.8245], ["O", 0.4937, 0.4502, 0.2134], ["Ta", 0.5057, 0.9787, 0.2644], ["O", 0.2808, 0.4415, 0.1143], ["O", 0.0988, 0.5792, 0.4745], ["O", 0.0148, 0.808, 0.1303], ["O", 0.8772, 0.8849, 0.3457], ["O", 0.5314, 0.6337, 0.5429], ["O", 0.6644, 0.2755, 0.7074], ["O", 0.5475, 0.3731, 0.4293], ["O", 0.1329, 0.3935, 0.9243]]}, "structure_after_r2scan": {"lattice_angstrom": [[11.82, 0.269, 0.141], [0.269, 11.568, -0.027], [0.141, -0.027, 11.619]], "sites_fractional": [["Pr", 0.0101, 0.7673, 0.4792], ["O", 0.9262, 0.4444, 0.97], ["Ta", 0.2835, 0.6946, 0.8901], ["O", 0.0017, 0.1951, 0.9009], ["Ta", 0.0215, 0.3024, 0.0132], ["O", 0.7952, 0.256, 0.5318], ["O", 0.3912, 0.5575, 0.9672], ["Ta", 0.1973, 0.089, 0.5716], ["O", 0.7945, 0.7759, 0.5409], ["O", 0.5128, 0.9146, 0.9099], ["O", 0.3816, 0.7581, 0.0133], ["Ta", 0.6912, 0.1492, 0.5961], ["O", 0.5075, 0.1368, 0.3091], ["O", 0.1605, 0.2631, 0.0858], ["O", 0.4407, 0.2961, 0.6857], ["Ta", 0.6367, 0.9182, 0.8091], ["Ta", 0.3638, 0.9274, 0.0034], ["Ta", 0.9317, 0.2718, 0.6174], ["Pr", 0.6753, 0.5178, 0.4106], ["Ta", 0.9137, 0.9469, 0.1621], ["O", 0.5938, 0.9204, 0.3901], ["O", 0.1697, 0.9963, 0.4479], ["O", 0.7471, 0.3978, 0.0964], ["O", 0.1456, 0.8087, 0.3135], ["O", 0.795, 0.8429, 0.1304], ["O", 0.994, 0.3498, 0.4897], ["O", 0.6224, 0.0277, 0.6966], ["O", 0.684, 0.2999, 0.2805], ["O", 0.5559, 0.1859, 0.5297], ["Ta", 0.0125, 0.4719, 0.3798], ["O", 0.0534, 0.5878, 0.2441], ["O", 0.2965, 0.6611, 0.2207], ["Ta", 0.7468, 0.878, 0.428], ["Ta", 0.4541, 0.1729, 0.0105], ["O", 0.575, 0.8716, 0.1675], ["O", 0.8502, 0.1453, 0.7215], ["O", 0.7304, 0.6343, 0.0484], ["Ta", 0.4299, 0.581, 0.6408], ["Ta", 0.7609, 0.2298, 0.1427], ["O", 0.3436, 0.084, 0.9392], ["Ta", 0.5195, 0.2986, 0.2599], ["O", 0.9481, 0.3865, 0.7198], ["O", 0.0046, 0.9735, 0.8114], ["Ta", 0.5479, 0.3323, 0.8028], ["O", 0.7092, 0.719, 0.3237], ["O", 0.9232, 0.2687, 0.137], ["O", 0.3925, 0.3216, 0.9215], ["O", 0.7843, 0.1813, 0.9761], ["O", 0.4523, 0.0315, 0.1092], ["Ta", 0.1907, 0.9679, 0.279], ["O", 0.1231, 0.3708, 0.2985], ["O", 0.5919, 0.2193, 0.1106], ["O", 0.9358, 0.008, 0.0195], ["O", 0.9448, 0.672, 0.6655], ["O", 0.8012, 0.0792, 0.2005], ["Ta", 0.2761, 0.4335, 0.9582], ["O", 0.7604, 0.0181, 0.508], ["O", 0.3583, 0.3148, 0.3484], ["O", 0.1011, 0.8565, 0.6169], ["Ta", 0.7635, 0.4937, 0.9729], ["Ta", 0.1321, 0.7011, 0.1777], ["O", 0.8143, 0.5825, 0.8262], ["O", 0.7492, 0.5408, 0.5895], ["O", 0.1784, 0.6497, 0.0211], ["O", 0.8627, 0.5025, 0.3517], ["O", 0.2259, 0.1344, 0.2727], ["O", 0.7668, 0.9626, 0.8758], ["O", 0.2619, 0.8747, 0.883], ["Ta", 0.1326, 0.8927, 0.7649], ["O", 0.3902, 0.2571, 0.1422], ["Ta", 0.2434, 0.2857, 0.2305], ["Pr", 0.0268, 0.5477, 0.8112], ["O", 0.5393, 0.655, 0.1692], ["Ta", 0.6776, 0.7441, 0.1691], ["O", 0.1318, 0.7329, 0.8161], ["Ta", 0.4225, 0.3071, 0.5229], ["O", 0.3036, 0.1949, 0.5315], ["O", 0.3673, 0.7026, 0.7423], ["O", 0.6419, 0.4263, 0.8998], ["Ta", 0.7897, 0.6573, 0.6818], ["O", 0.0626, 0.1644, 0.6157], ["O", 0.6736, 0.7728, 0.744], ["Ta", 0.878, 0.086, 0.878], ["O", 0.2499, 0.9272, 0.1244], ["O", 0.0423, 0.0112, 0.239], ["O", 0.5156, 0.4945, 0.7382], ["O", 0.239, 0.0073, 0.7012], ["O", 0.3592, 0.9348, 0.3212], ["O", 0.3565, 0.4609, 0.5621], ["O", 0.5586, 0.1853, 0.8877], ["Ta", 0.4074, 0.5839, 0.1335], ["O", 0.2468, 0.5378, 0.8263], ["O", 0.4866, 0.4514, 0.2013], ["Ta", 0.497, 0.9806, 0.274], ["O", 0.2789, 0.4507, 0.1195], ["O", 0.0675, 0.579, 0.4768], ["O", 0.0188, 0.8075, 0.1309], ["O", 0.8806, 0.8813, 0.342], ["O", 0.5283, 0.6276, 0.5323], ["O", 0.6627, 0.2763, 0.7099], ["O", 0.5357, 0.3748, 0.4231], ["O", 0.1282, 0.3952, 0.9162]]}, "run_times": ["r²SCAN and HSE06 on the channel's crystal in our DFT code (8 atoms): 26 s on 16 vCPUs (Intel Xeon).", "melt, quench and vibrations of the glass with PET-MAD, 6 runs (102 atoms): 1,433 to 1,548 s each on 4 vCPUs (AMD EPYC).", "r²SCAN relaxation of the glass in our DFT code, 6 runs (102 atoms): 159 to 474 s each on 16 vCPUs (AMD EPYC, Intel Xeon).", "levels of the glass in our DFT code, once with HSE06 and twice with dielectric-dependent PBE0, 6 runs (102 atoms): 271 to 498 s each on 16 vCPUs (AMD EPYC).", "melt and quench of the insulator on the channel with PET-MAD, 10 runs (206 atoms): 801 to 2,686 s each on 16 vCPUs (AMD EPYC, Intel Xeon).", "r²SCAN relaxation of the stack in our DFT code, 10 runs (206 atoms): 168 to 397 s each on 16 vCPUs (Intel Xeon)."]}